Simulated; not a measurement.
{"formula": "FeSO4", "space_group": "Pnma", "property": "Bader charges", "method": {"name": "r²SCAN+U (U = 2.5 eV on Fe), with Bader's analysis of the density", "program": "our DFT code", "known_error": "In our tests on over 100 crystals, our DFT code's and VASP's mean charges of an element differed by 0.01 e in the median, and by about 0.3 e at most, in perchlorates, where our DFT code's match a calculation with all the electrons."}, "notes": ["A Bader charge is not an oxidation state: in a salt it's usually smaller, and in an alloy it also counts how the atoms share the space.", "Our own script averages the atoms' charges, and gives any maximum of the density on a bond between two like atoms of a non-metal or metalloid to those atoms.", "The remaining notes are on the crystal's structure and ground state.", "In our tests on oxides, the gap in r²SCAN with a U missed measured ones by 0.5 eV on average, and was about as often too wide as too narrow.", "r²SCAN+U can choose the wrong magnetic order, or give one to a crystal that really has none."], "values": {"mean_charges_e": {"Fe": 1.58, "S": 4.11, "O": -1.42}, "mean_basin_volumes_Å3": {"Fe": 10.1, "S": 3.4, "O": 14.4}}, "structure": {"cell": {"a": 8.752, "b": 6.8, "c": 4.808}, "sites": [["Fe", "4a", 0, 0, 0], ["S", "4c", 0.1777, 0.25, 0.4769], ["O", "4c", 0.1217, 0.25, 0.7682], ["O", "4c", 0.3488, 0.25, 0.4685], ["O", "8d", 0.1255, 0.0701, 0.3377]], "relaxed_in": "r²SCAN+U (U = 2.5 eV on Fe)", "starting_structure": "a measured one from the Crystallography Open Database"}, "ground_state": {"method": "r²SCAN+U", "program": "our DFT code", "energy_above_hull_meV_per_atom": 0, "magnetic_order": "antiferromagnetic"}, "run_times": {"this_property": ["Our DFT code, r²SCAN+U single point with Bader charges (24 atoms, 144 k-points, spin-polarised): 40 s on 16 vCPUs (AMD EPYC)."]}}